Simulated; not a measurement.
{"formula": "Cu2Ga2SeS3", "space_group": "C2", "property": "core-level shift in X-ray photoemission", "of": {"line": "Se 3d", "reference": "2H-NbSe₂, in space group 194"}, "method": {"name": "r²SCAN without spin–orbit coupling, with a core electron taken out of one atom in a supercell of 48 atoms, and the valence electrons relaxed (ΔSCF). Our own script subtracts the reference crystal's result", "program": "VASP 6.6.1, with our DFT code and pydefect 0.10.1 for a charged supercell's images", "known_error": "In our tests on 31 lines of mostly covalent crystals with a gap and no oxygen or halogen, it missed the measured shifts by 0.3 eV on average, usually too high, and by about 0.9 in diamond, AlN and ZnS, while in ionic oxides most shifts were about 1 eV too high."}, "notes": ["The hole leaves the supercell charged. The screening part includes a correction of +0.27 eV for its periodic images, with the electrons' permittivity of 7.8 to 7.9 that our DFT code gives in r²SCAN.", "Counted from the valence band's top, as the known error's measurements of such crystals are too, a shift tells as much of that top as of the atom's charge. Counted from the Fermi level, as most spectra are, the line would lie higher by up to that top's real distance from the conduction band. The top is r²SCAN's, whose error differs between kinds of state, so a small shift between two crystals with unlike tops may be the functional's.", "A positive shift is a higher binding energy than the reference's. The initial-state part is from the level's depth in the ground state, and the screening part is positive where the hole is screened less well than in the reference. Satellites, vibrations and surfaces are left out.", "The level's depth is from the crystal's own cell, and the screening part from two runs of the supercell with the same settings, with the hole and without. There the hole's atom is a species of its own, and the others may have softer PAW files.", "The reference was calculated at its measured structure.", "The remaining notes are on the crystal's structure and ground state.", "r²SCAN puts Cu's and Ag's filled d levels too high, so such a compound's gap is typically 0.6 to 1.1 eV too narrow, and can close."], "structure": {"cell": {"a": 11.926, "b": 5.38, "c": 5.397, "beta": 116.67}, "sites": [["Cu", "4c", 0.1324, 0, 0.8679], ["Ga", "4c", 0.1267, 0.4804, 0.3825], ["Se", "2a", 0, 0.7444, 0], ["S", "2b", 0, 0.2353, 0.5], ["S", "4c", 0.2498, 0.2355, 0.2522]], "relaxed_in": "r²SCAN", "starting_structure": "a calculated one from the Open Quantum Materials Database"}, "values": {"binding_energy_from_the_valence_band_top_eV": 54.48, "binding_energy_shift_eV": 1.38, "initial_state_part_eV": 0.7, "screening_part_eV": 0.68, "counted_from": "the valence band's top", "reference_counted_from": "the Fermi level"}, "ground_state": {"method": "r²SCAN", "program": "our DFT code", "energy_above_hull_meV_per_atom": 5, "magnetic_order": "none"}, "run_times": {"this_property": ["Our DFT code, r²SCAN DFPT permittivity and Born charges with their ground state (8 atoms, 200 k-points, 8×8×8 k-mesh for the density and further k-points of its own for the field's response): 62 s on 16 vCPUs (AMD EPYC).", "pydefect, image-charge correction: 1 s on 4 vCPUs (AMD EPYC).", "Its runs, timed or not, include those on its reference."]}}